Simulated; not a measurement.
{"material": "amorphous Al₀.₈Ca₀.₂O₁.₄ on 4H-SiC", "family": "amorphous insulators on GaN and silicon carbide", "design": {"channel": "4H-SiC", "host": "Al", "guest": "Ca", "share": 0.2, "nitrogen": 0}, "what": "one periodic stack of amorphous Al₀.₈Ca₀.₂O₁.₄ and 4H-SiC(0001), with two interfaces", "formula": "Al36Ca9C120H24O75Si120", "method": "Quenched from the melt with the learned potential PET-MAD, and partly relaxed in r²SCAN with the channel's inner planes held. The barriers use this stack's line-up, HSE06 edges for the channel, and dielectric-dependent PBE0 edges for the vibrating glass. The channel is two mirrored halves, whose backs are capped with hydrogen and face each other across a gap.", "check_against_measurements": {"summary": "Barriers for holes were compared with 18 photoemission values from three groups, mostly of simple oxides on GaN. A change of insulator within one group's values was 0.63 eV off, against 1.03 eV for predicting no change, but among the metal oxides alone it was hardly better than predicting no change. Barriers for electrons failed the same check (1.6 eV off, no better than no change), and oxynitrides, the interface's own dipole and the other properties are unchecked.", "properties": {"barrier for holes": {"bar": "missed, with an error in a change of 0.63 eV, where 0.5 was allowed and predicting no change gives 1.03", "least_change_taken_as_resolved": "0.65 eV"}}, "failed": {"barrier for electrons": "an error in a change of 1.63 eV, against a bar of 0.50 and 1.60 for predicting no change"}}, "known_limit": "Against 12 measured cases on GaN and SiC, ten of this method's conduction edges were within about 0.8 eV, as often high as low. MgO's was about 3 eV too low, and that of an oxide of Al and Ti 1.5 eV too high. So a change in the barrier for electrons between insulators was no better than predicting none.", "caveats": ["By our own rule, a cell is partly crystallised if its cations' strongest Bragg peak is over half a perfect crystal's. Glassy ones have 0.15 to 0.4 of it, and some lie between.", "The hybrid's gaps of these glasses can miss those of real films by about 2 eV either way. Silica's is 9.9 eV against a measured 8.9 (Afanas'ev and Stesmans, 2000), and MgO's barriers on GaN are 2.3 eV for holes and 0.1 for electrons, against a measured 1.2 and 2.8 (Supardan and colleagues, 2019)."], "against_photoemission": "This very pair wasn't compared. In the check's Al₂O₃ on 4H-SiC, the insulator's conduction edge over the channel's valence edge is 0.82 eV below one group's measured value, and the barrier for holes is 0.71 eV above one group's measured value. This design may miss by another amount.", "quench_ps": 13.8, "partly_crystallised": false, "strongest_bragg_peak_of_the_cations": 0.199, "barriers_ev": {"electrons": 1.223, "holes": 2.625}, "r2scan_gap_at_one_k_point_ev": 1.009, "largest_force_left_ev_angstrom": 0.164, "structure_from_learned_potential": {"lattice_angstrom": [[9.228, 5.328, 0.0], [-9.228, 5.328, 0.0], [0.0, 0.0, 45.039]], "sites_fractional": [["Si", 0.0004, 0.5021, 0.6068], ["Si", 0.173, 0.8376, 0.6086], ["Si", 0.0087, 0.0044, 0.6079], ["Si", 0.1651, 0.3383, 0.609], ["Si", 0.3301, 0.6672, 0.6089], ["Si", 0.3345, 0.1747, 0.6065], ["Si", 0.5019, 0.5041, 0.6092], ["Si", 0.6703, 0.8391, 0.6019], ["Si", 0.5005, 0.0154, 0.6104], ["Si", 0.6693, 0.3408, 0.6097], ["Si", 0.8443, 0.6736, 0.607], ["Si", 0.8346, 0.1722, 0.6102], ["C", 0.1676, 0.6695, 0.5937], ["C", 0.3349, 0.0053, 0.5938], ["C", 0.1668, 0.1733, 0.594], ["C", 0.3355, 0.5038, 0.595], ["C", 0.5008, 0.8406, 0.5976], ["C", 0.5049, 0.3404, 0.5941], ["C", 0.6719, 0.6717, 0.5951], ["C", 0.8381, 0.0049, 0.5951], ["C", 0.6682, 0.1729, 0.5957], ["C", 0.8343, 0.5033, 0.5942], ["C", 0.0067, 0.8386, 0.5937], ["C", 0.9994, 0.3356, 0.5939], ["Si", 0.1665, 0.6667, 0.5523], ["Si", 0.3337, 0.0009, 0.5525], ["Si", 0.1666, 0.1681, 0.5524], ["Si", 0.3328, 0.4998, 0.553], ["Si", 0.4994, 0.8348, 0.5527], ["Si", 0.501, 0.3344, 0.5526], ["Si", 0.6675, 0.667, 0.5521], ["Si", 0.8347, 0.0013, 0.5522], ["Si", 0.6666, 0.1683, 0.5533], ["Si", 0.8332, 0.4999, 0.5523], ["Si", 0.0018, 0.8343, 0.5522], ["Si", 0.9998, 0.3337, 0.5525], ["C", 0.1667, 0.5, 0.5387], ["C", 0.3333, 0.8333, 0.5387], ["C", 0.1667, 1.0, 0.5387], ["C", 0.3333, 0.3333, 0.5387], ["C", 0.5, 0.6667, 0.5387], ["C", 0.5, 0.1667, 0.5387], ["C", 0.6667, 0.5, 0.5387], ["C", 0.8333, 0.8333, 0.5387], ["C", 0.6667, 1.0, 0.5387], ["C", 0.8333, 0.3333, 0.5387], ["C", 0.0, 0.6667, 0.5387], ["C", 0.0, 0.1667, 0.5387], ["Si", 0.1667, 0.5, 0.4966], ["Si", 0.3333, 0.8333, 0.4966], ["Si", 0.1667, 1.0, 0.4966], ["Si", 0.3333, 0.3333, 0.4966], ["Si", 0.5, 0.6667, 0.4966], ["Si", 0.5, 0.1667, 0.4966], ["Si", 0.6667, 0.5, 0.4966], ["Si", 0.8333, 0.8333, 0.4966], ["Si", 0.6667, 1.0, 0.4966], ["Si", 0.8333, 0.3333, 0.4966], ["Si", 0.0, 0.6667, 0.4966], ["Si", 0.0, 0.1667, 0.4966], ["C", 0.1667, 0.6667, 0.4826], ["C", 0.3333, 0.0, 0.4826], ["C", 0.1667, 0.1667, 0.4826], ["C", 0.3333, 0.5, 0.4826], ["C", 0.5, 0.8333, 0.4826], ["C", 0.5, 0.3333, 0.4826], ["C", 0.6667, 0.6667, 0.4826], ["C", 0.8333, 0.0, 0.4826], ["C", 0.6667, 0.1667, 0.4826], ["C", 0.8333, 0.5, 0.4826], ["C", 0.0, 0.8333, 0.4826], ["C", 0.0, 0.3333, 0.4826], ["Si", 0.1667, 0.6667, 0.4407], ["Si", 0.3333, 0.0, 0.4407], ["Si", 0.1667, 0.1667, 0.4407], ["Si", 0.3333, 0.5, 0.4407], ["Si", 0.5, 0.8333, 0.4407], ["Si", 0.5, 0.3333, 0.4407], ["Si", 0.6667, 0.6667, 0.4407], ["Si", 0.8333, 0.0, 0.4407], ["Si", 0.6667, 0.1667, 0.4407], ["Si", 0.8333, 0.5, 0.4407], ["Si", 0.0, 0.8333, 0.4407], ["Si", 0.0, 0.3333, 0.4407], ["C", 1.0, 0.5, 0.4269], ["C", 0.1667, 0.8333, 0.4269], ["C", 0.0, 0.0, 0.4269], ["C", 0.1667, 0.3333, 0.4269], ["C", 0.3333, 0.6667, 0.4269], ["C", 0.3333, 0.1667, 0.4269], ["C", 0.5, 0.5, 0.4269], ["C", 0.6667, 0.8333, 0.4269], ["C", 0.5, 1.0, 0.4269], ["C", 0.6667, 0.3333, 0.4269], ["C", 0.8333, 0.6667, 0.4269], ["C", 0.8333, 0.1667, 0.4269], ["Si", 1.0, 0.5, 0.3848], ["Si", 0.1667, 0.8333, 0.3848], ["Si", 0.0, 0.0, 0.3848], ["Si", 0.1667, 0.3333, 0.3848], ["Si", 0.3333, 0.6667, 0.3848], ["Si", 0.3333, 0.1667, 0.3848], ["Si", 0.5, 0.5, 0.3848], ["Si", 0.6667, 0.8333, 0.3848], ["Si", 0.5, 1.0, 0.3848], ["Si", 0.6667, 0.3333, 0.3848], ["Si", 0.8333, 0.6667, 0.3848], ["Si", 0.8333, 0.1667, 0.3848], ["C", 0.1667, 0.6667, 0.3708], ["C", 0.3333, 0.0, 0.3708], ["C", 0.1667, 0.1667, 0.3708], ["C", 0.3333, 0.5, 0.3708], ["C", 0.5, 0.8333, 0.3708], ["C", 0.5, 0.3333, 0.3708], ["C", 0.6667, 0.6667, 0.3708], ["C", 0.8333, 0.0, 0.3708], ["C", 0.6667, 0.1667, 0.3708], ["C", 0.8333, 0.5, 0.3708], ["C", 0.0, 0.8333, 0.3708], ["C", 0.0, 0.3333, 0.3708], ["H", 0.1667, 0.6667, 0.3471], ["H", 0.3333, 0.0, 0.3471], ["H", 0.1667, 0.1667, 0.3471], ["H", 0.3333, 0.5, 0.3471], ["H", 0.5, 0.8333, 0.3471], ["H", 0.5, 0.3333, 0.3471], ["H", 0.6667, 0.6667, 0.3471], ["H", 0.8333, 0.0, 0.3471], ["H", 0.6667, 0.1667, 0.3471], ["H", 0.8333, 0.5, 0.3471], ["H", 0.0, 0.8333, 0.3471], ["H", 0.0, 0.3333, 0.3471], ["Si", 0.9995, 0.5035, 0.9976], ["Si", 0.169, 0.8352, 0.0015], ["Si", 0.9972, 0.9974, 0.0007], ["Si", 0.1612, 0.3286, 0.9972], ["Si", 0.3328, 0.6703, 0.0005], ["Si", 0.3306, 0.1647, 0.0004], ["Si", 0.5, 0.4953, 0.0001], ["Si", 0.6607, 0.8283, 0.9986], ["Si", 0.4987, 0.0001, 0.0016], ["Si", 0.6692, 0.3307, 0.9998], ["Si", 0.8344, 0.6647, 0.9997], ["Si", 0.8259, 0.1586, 0.9975], ["C", 0.1654, 0.6668, 0.014], ["C", 0.3329, 0.0009, 0.0146], ["C", 0.1651, 0.1661, 0.0138], ["C", 0.3309, 0.4986, 0.0122], ["C", 0.4993, 0.8337, 0.0146], ["C", 0.4996, 0.3291, 0.0136], ["C", 0.666, 0.6641, 0.0133], ["C", 0.8297, 0.9962, 0.0131], ["C", 0.6659, 0.1644, 0.0141], ["C", 0.8328, 0.4983, 0.0137], ["C", 0.0007, 0.8321, 0.0143], ["C", 0.9953, 0.3313, 0.011], ["Si", 0.166, 0.6663, 0.0559], ["Si", 0.3332, 0.0003, 0.0565], ["Si", 0.1664, 0.1671, 0.0557], ["Si", 0.3325, 0.4995, 0.0551], ["Si", 0.5003, 0.8334, 0.0561], ["Si", 0.5001, 0.3326, 0.0558], ["Si", 0.6667, 0.6664, 0.0555], ["Si", 0.8324, 0.9995, 0.0553], ["Si", 0.6671, 0.1665, 0.0559], ["Si", 0.8334, 0.4996, 0.0556], ["Si", 0.0, 0.8329, 0.0561], ["Si", 0.9989, 0.3328, 0.0545], ["C", 0.1667, 0.5, 0.0698], ["C", 0.3333, 0.8333, 0.0698], ["C", 0.1667, 1.0, 0.0698], ["C", 0.3333, 0.3333, 0.0698], ["C", 0.5, 0.6667, 0.0698], ["C", 0.5, 0.1667, 0.0698], ["C", 0.6667, 0.5, 0.0698], ["C", 0.8333, 0.8333, 0.0698], ["C", 0.6667, 1.0, 0.0698], ["C", 0.8333, 0.3333, 0.0698], ["C", 0.0, 0.6667, 0.0698], ["C", 0.0, 0.1667, 0.0698], ["Si", 0.1667, 0.5, 0.1118], ["Si", 0.3333, 0.8333, 0.1118], ["Si", 0.1667, 1.0, 0.1118], ["Si", 0.3333, 0.3333, 0.1118], ["Si", 0.5, 0.6667, 0.1118], ["Si", 0.5, 0.1667, 0.1118], ["Si", 0.6667, 0.5, 0.1118], ["Si", 0.8333, 0.8333, 0.1118], ["Si", 0.6667, 1.0, 0.1118], ["Si", 0.8333, 0.3333, 0.1118], ["Si", 0.0, 0.6667, 0.1118], ["Si", 0.0, 0.1667, 0.1118], ["C", 0.1667, 0.6667, 0.1258], ["C", 0.3333, 0.0, 0.1258], ["C", 0.1667, 0.1667, 0.1258], ["C", 0.3333, 0.5, 0.1258], ["C", 0.5, 0.8333, 0.1258], ["C", 0.5, 0.3333, 0.1258], ["C", 0.6667, 0.6667, 0.1258], ["C", 0.8333, 0.0, 0.1258], ["C", 0.6667, 0.1667, 0.1258], ["C", 0.8333, 0.5, 0.1258], ["C", 0.0, 0.8333, 0.1258], ["C", 0.0, 0.3333, 0.1258], ["Si", 0.1667, 0.6667, 0.1677], ["Si", 0.3333, 0.0, 0.1677], ["Si", 0.1667, 0.1667, 0.1677], ["Si", 0.3333, 0.5, 0.1677], ["Si", 0.5, 0.8333, 0.1677], ["Si", 0.5, 0.3333, 0.1677], ["Si", 0.6667, 0.6667, 0.1677], ["Si", 0.8333, 0.0, 0.1677], ["Si", 0.6667, 0.1667, 0.1677], ["Si", 0.8333, 0.5, 0.1677], ["Si", 0.0, 0.8333, 0.1677], ["Si", 0.0, 0.3333, 0.1677], ["C", 1.0, 0.5, 0.1816], ["C", 0.1667, 0.8333, 0.1816], ["C", 0.0, 0.0, 0.1816], ["C", 0.1667, 0.3333, 0.1816], ["C", 0.3333, 0.6667, 0.1816], ["C", 0.3333, 0.1667, 0.1816], ["C", 0.5, 0.5, 0.1816], ["C", 0.6667, 0.8333, 0.1816], ["C", 0.5, 1.0, 0.1816], ["C", 0.6667, 0.3333, 0.1816], ["C", 0.8333, 0.6667, 0.1816], ["C", 0.8333, 0.1667, 0.1816], ["Si", 1.0, 0.5, 0.2236], ["Si", 0.1667, 0.8333, 0.2236], ["Si", 0.0, 0.0, 0.2236], ["Si", 0.1667, 0.3333, 0.2236], ["Si", 0.3333, 0.6667, 0.2236], ["Si", 0.3333, 0.1667, 0.2236], ["Si", 0.5, 0.5, 0.2236], ["Si", 0.6667, 0.8333, 0.2236], ["Si", 0.5, 1.0, 0.2236], ["Si", 0.6667, 0.3333, 0.2236], ["Si", 0.8333, 0.6667, 0.2236], ["Si", 0.8333, 0.1667, 0.2236], ["C", 0.1667, 0.6667, 0.2376], ["C", 0.3333, 0.0, 0.2376], ["C", 0.1667, 0.1667, 0.2376], ["C", 0.3333, 0.5, 0.2376], ["C", 0.5, 0.8333, 0.2376], ["C", 0.5, 0.3333, 0.2376], ["C", 0.6667, 0.6667, 0.2376], ["C", 0.8333, 0.0, 0.2376], ["C", 0.6667, 0.1667, 0.2376], ["C", 0.8333, 0.5, 0.2376], ["C", 0.0, 0.8333, 0.2376], ["C", 0.0, 0.3333, 0.2376], ["H", 0.1667, 0.6667, 0.2614], ["H", 0.3333, 0.0, 0.2614], ["H", 0.1667, 0.1667, 0.2614], ["H", 0.3333, 0.5, 0.2614], ["H", 0.5, 0.8333, 0.2614], ["H", 0.5, 0.3333, 0.2614], ["H", 0.6667, 0.6667, 0.2614], ["H", 0.8333, 0.0, 0.2614], ["H", 0.6667, 0.1667, 0.2614], ["H", 0.8333, 0.5, 0.2614], ["H", 0.0, 0.8333, 0.2614], ["H", 0.0, 0.3333, 0.2614], ["O", 0.7837, 0.8727, 0.8133], ["Al", 0.3345, 0.8955, 0.6692], ["O", 0.3793, 0.6223, 0.8001], ["Al", 0.3814, 0.0566, 0.8412], ["O", 0.2932, 0.1544, 0.8475], ["O", 0.6241, 0.5486, 0.7773], ["O", 0.8526, 0.5391, 0.9132], ["O", 0.8684, 0.2763, 0.7342], ["O", 0.3256, 0.0355, 0.6917], ["O", 0.0284, 0.827, 0.9208], ["O", 0.3077, 0.6613, 0.6447], ["O", 0.5065, 0.932, 0.9151], ["O", 0.2419, 0.5992, 0.855], ["O", 0.2198, 0.727, 0.9148], ["Al", 0.6995, 0.8007, 0.7087], ["O", 0.4039, 0.8372, 0.6963], ["O", 0.8264, 0.7279, 0.8593], ["Al", 0.1739, 0.9835, 0.7165], ["O", 0.5167, 0.5205, 0.6443], ["Al", 0.4148, 0.0965, 0.7654], ["O", 0.803, 0.9332, 0.8872], ["O", 0.2291, 0.9505, 0.7526], ["O", 0.3202, 0.1572, 0.9627], ["O", 0.6416, 0.8131, 0.9629], ["O", 0.8105, 0.1568, 0.8511], ["Al", 0.1437, 0.2624, 0.9238], ["Al", 0.8564, 0.5874, 0.8753], ["O", 0.1821, 0.7248, 0.7958], ["O", 0.362, 0.0281, 0.8023], ["Al", 0.3397, 0.2898, 0.7253], ["O", 0.0013, 0.9904, 0.9646], ["O", 0.7945, 0.1312, 0.9617], ["Al", 0.7418, 0.197, 0.764], ["Ca", 0.4037, 0.4162, 0.7888], ["O", 0.385, 0.724, 0.7467], ["O", 0.8509, 0.6709, 0.9637], ["Al", 0.4426, 0.1898, 0.6695], ["O", 0.1769, 0.2258, 0.7939], ["O", 0.0253, 0.83, 0.6995], ["Al", 0.4972, 0.8996, 0.7293], ["O", 0.3281, 0.3878, 0.9157], ["O", 0.7943, 0.7567, 0.7342], ["O", 0.1841, 0.5027, 0.6988], ["O", 0.8736, 0.6779, 0.6433], ["Ca", 0.9718, 0.1404, 0.677], ["O", 0.8341, 0.1312, 0.7867], ["Al", 0.842, 0.0591, 0.8206], ["Al", 0.9131, 0.1135, 0.8772], ["Al", 0.1402, 0.9885, 0.944], ["O", 0.3216, 0.4316, 0.7396], ["O", 0.5484, 0.1123, 0.8584], ["Al", 0.6676, 0.7537, 0.8698], ["O", 0.1553, 0.3142, 0.9614], ["O", 0.3368, 0.1913, 0.6416], ["O", 0.8029, 0.877, 0.6772], ["O", 0.836, 0.1646, 0.6452], ["O", 0.3116, 0.8947, 0.8637], ["O", 0.5407, 0.3265, 0.9143], ["Al", 0.9705, 0.4687, 0.7326], ["Ca", 0.4522, 0.622, 0.9341], ["Al", 0.2599, 0.6406, 0.7762], ["O", 0.8772, 0.6304, 0.8061], ["Al", 0.1991, 0.7075, 0.8768], ["Al", 0.7124, 0.371, 0.9269], ["O", 0.5378, 0.8251, 0.8571], ["Al", 0.1588, 0.5088, 0.6616], ["Ca", 0.0024, 0.5285, 0.8229], ["O", 0.1886, 0.855, 0.9634], ["O", 0.4879, 0.9991, 0.9644], ["O", 0.1525, 0.3509, 0.6452], ["O", 0.3364, 0.6958, 0.9645], ["O", 0.9491, 0.5418, 0.6981], ["Al", 0.3404, 0.8369, 0.9432], ["Al", 0.9376, 0.8394, 0.6663], ["O", 0.0149, 0.2531, 0.8999], ["Al", 0.9889, 0.6629, 0.9404], ["Al", 0.7248, 0.2429, 0.8694], ["Al", 0.3471, 0.5847, 0.7186], ["O", 0.9961, 0.5005, 0.6439], ["O", 0.42, 0.2499, 0.7543], ["Al", 0.1825, 0.8821, 0.7902], ["O", 0.1608, 0.1058, 0.9145], ["O", 0.8829, 0.5602, 0.749], ["Al", 0.5568, 0.5156, 0.6812], ["O", 0.482, 0.0353, 0.6467], ["O", 0.035, 0.6763, 0.8631], ["Ca", 0.8071, 0.8216, 0.9324], ["O", 0.0711, 0.9208, 0.8137], ["O", 0.0225, 0.9975, 0.6437], ["O", 0.4561, 0.3317, 0.6933], ["O", 0.5216, 0.6376, 0.7014], ["Al", 0.8428, 0.5089, 0.6657], ["O", 0.5291, 0.5904, 0.8452], ["O", 0.0065, 0.5328, 0.962], ["Al", 0.8711, 0.6582, 0.7186], ["Al", 0.4173, 0.3224, 0.9403], ["Ca", 0.0611, 0.2563, 0.7571], ["Al", 0.4919, 0.9389, 0.8765], ["Al", 0.7577, 0.505, 0.7793], ["O", 0.7185, 0.2195, 0.9094], ["Al", 0.1483, 0.1163, 0.823], ["O", 0.9997, 0.0904, 0.8442], ["O", 0.1846, 0.8378, 0.6446], ["O", 0.1048, 0.4938, 0.7604], ["Ca", 0.6457, 0.7607, 0.7722], ["Ca", 0.4674, 0.4101, 0.877], ["O", 0.1592, 0.143, 0.7173], ["Al", 0.644, 0.0805, 0.939], ["O", 0.737, 0.5671, 0.6891], ["O", 0.6788, 0.3576, 0.6467], ["O", 0.5486, 0.0608, 0.7516], ["O", 0.6731, 0.3185, 0.9636], ["Al", 0.4098, 0.6549, 0.8386], ["O", 0.719, 0.3245, 0.784], ["O", 0.7753, 0.4165, 0.8581], ["O", 0.4975, 0.4758, 0.9639], ["Al", 0.8789, 0.7792, 0.8215], ["O", 0.6178, 0.6495, 0.902], ["O", 0.6651, 0.9142, 0.7301], ["Ca", 0.0782, 0.9339, 0.8779]]}, "structure_after_r2scan": {"lattice_angstrom": [[9.228, 5.328, 0.0], [-9.228, 5.328, 0.0], [0.0, 0.0, 45.039]], "sites_fractional": [["Si", 1.0, 0.4985, 0.6068], ["Si", 0.1703, 0.8331, 0.6088], ["Si", 0.0059, 0.9987, 0.6087], ["Si", 0.1636, 0.3335, 0.609], ["Si", 0.3283, 0.664, 0.6094], ["Si", 0.3325, 0.1694, 0.6073], ["Si", 0.4998, 0.4982, 0.61], ["Si", 0.6688, 0.835, 0.6026], ["Si", 0.4984, 0.01, 0.6105], ["Si", 0.669, 0.3361, 0.6094], ["Si", 0.8422, 0.6677, 0.6075], ["Si", 0.8331, 0.1674, 0.6104], ["C", 0.1667, 0.6662, 0.5937], ["C", 0.3333, 0.0013, 0.5941], ["C", 0.1652, 0.1684, 0.5945], ["C", 0.3346, 0.501, 0.5955], ["C", 0.4992, 0.8366, 0.5978], ["C", 0.5027, 0.3355, 0.5945], ["C", 0.6697, 0.6671, 0.5958], ["C", 0.8366, 0.0007, 0.5952], ["C", 0.6667, 0.1679, 0.5957], ["C", 0.834, 0.4998, 0.5939], ["C", 0.0042, 0.834, 0.594], ["C", 0.9981, 0.3318, 0.5939], ["Si", 0.1663, 0.6661, 0.5524], ["Si", 0.3334, 0.0004, 0.5527], ["Si", 0.1662, 0.167, 0.5527], ["Si", 0.3328, 0.4994, 0.5532], ["Si", 0.4992, 0.8341, 0.5527], ["Si", 0.5005, 0.3335, 0.5529], ["Si", 0.6673, 0.6663, 0.5523], ["Si", 0.8345, 0.0006, 0.5523], ["Si", 0.6662, 0.1672, 0.5534], ["Si", 0.8335, 0.4995, 0.5523], ["Si", 0.0016, 0.8336, 0.5525], ["Si", 0.9993, 0.3329, 0.5526], ["C", 0.1667, 0.5, 0.5387], ["C", 0.3333, 0.8333, 0.5387], ["C", 0.1667, 1.0, 0.5387], ["C", 0.3333, 0.3333, 0.5387], ["C", 0.5, 0.6667, 0.5387], ["C", 0.5, 0.1667, 0.5387], ["C", 0.6667, 0.5, 0.5387], ["C", 0.8333, 0.8333, 0.5387], ["C", 0.6667, 1.0, 0.5387], ["C", 0.8333, 0.3333, 0.5387], ["C", 0.0, 0.6667, 0.5387], ["C", 0.0, 0.1667, 0.5387], ["Si", 0.1667, 0.5, 0.4966], ["Si", 0.3333, 0.8333, 0.4966], ["Si", 0.1667, 1.0, 0.4966], ["Si", 0.3333, 0.3333, 0.4966], ["Si", 0.5, 0.6667, 0.4966], ["Si", 0.5, 0.1667, 0.4966], ["Si", 0.6667, 0.5, 0.4966], ["Si", 0.8333, 0.8333, 0.4966], ["Si", 0.6667, 1.0, 0.4966], ["Si", 0.8333, 0.3333, 0.4966], ["Si", 0.0, 0.6667, 0.4966], ["Si", 0.0, 0.1667, 0.4966], ["C", 0.1667, 0.6667, 0.4826], ["C", 0.3333, 0.0, 0.4826], ["C", 0.1667, 0.1667, 0.4826], ["C", 0.3333, 0.5, 0.4826], ["C", 0.5, 0.8333, 0.4826], ["C", 0.5, 0.3333, 0.4826], ["C", 0.6667, 0.6667, 0.4826], ["C", 0.8333, 0.0, 0.4826], ["C", 0.6667, 0.1667, 0.4826], ["C", 0.8333, 0.5, 0.4826], ["C", 0.0, 0.8333, 0.4826], ["C", 0.0, 0.3333, 0.4826], ["Si", 0.1667, 0.6667, 0.4407], ["Si", 0.3333, 0.0, 0.4407], ["Si", 0.1667, 0.1667, 0.4407], ["Si", 0.3333, 0.5, 0.4407], ["Si", 0.5, 0.8333, 0.4407], ["Si", 0.5, 0.3333, 0.4407], ["Si", 0.6667, 0.6667, 0.4407], ["Si", 0.8333, 0.0, 0.4407], ["Si", 0.6667, 0.1667, 0.4407], ["Si", 0.8333, 0.5, 0.4407], ["Si", 0.0, 0.8333, 0.4407], ["Si", 0.0, 0.3333, 0.4407], ["C", 1.0, 0.5, 0.4269], ["C", 0.1667, 0.8333, 0.4269], ["C", 0.0, 0.0, 0.4269], ["C", 0.1667, 0.3333, 0.4269], ["C", 0.3333, 0.6667, 0.4269], ["C", 0.3333, 0.1667, 0.4269], ["C", 0.5, 0.5, 0.4269], ["C", 0.6667, 0.8333, 0.4269], ["C", 0.5, 1.0, 0.4269], ["C", 0.6667, 0.3333, 0.4269], ["C", 0.8333, 0.6667, 0.4269], ["C", 0.8333, 0.1667, 0.4269], ["Si", 1.0, 0.5, 0.3848], ["Si", 0.1667, 0.8333, 0.3848], ["Si", 0.0, 0.0, 0.3848], ["Si", 0.1667, 0.3333, 0.3848], ["Si", 0.3333, 0.6667, 0.3848], ["Si", 0.3333, 0.1667, 0.3848], ["Si", 0.5, 0.5, 0.3848], ["Si", 0.6667, 0.8333, 0.3848], ["Si", 0.5, 1.0, 0.3848], ["Si", 0.6667, 0.3333, 0.3848], ["Si", 0.8333, 0.6667, 0.3848], ["Si", 0.8333, 0.1667, 0.3848], ["C", 0.1667, 0.6667, 0.3708], ["C", 0.3333, 0.0, 0.3708], ["C", 0.1667, 0.1667, 0.3708], ["C", 0.3333, 0.5, 0.3708], ["C", 0.5, 0.8333, 0.3708], ["C", 0.5, 0.3333, 0.3708], ["C", 0.6667, 0.6667, 0.3708], ["C", 0.8333, 0.0, 0.3708], ["C", 0.6667, 0.1667, 0.3708], ["C", 0.8333, 0.5, 0.3708], ["C", 0.0, 0.8333, 0.3708], ["C", 0.0, 0.3333, 0.3708], ["H", 0.1667, 0.6667, 0.3471], ["H", 0.3333, 0.0, 0.3471], ["H", 0.1667, 0.1667, 0.3471], ["H", 0.3333, 0.5, 0.3471], ["H", 0.5, 0.8333, 0.3471], ["H", 0.5, 0.3333, 0.3471], ["H", 0.6667, 0.6667, 0.3471], ["H", 0.8333, 0.0, 0.3471], ["H", 0.6667, 0.1667, 0.3471], ["H", 0.8333, 0.5, 0.3471], ["H", 0.0, 0.8333, 0.3471], ["H", 0.0, 0.3333, 0.3471], ["Si", 0.9995, 0.5011, 0.9994], ["Si", 0.1719, 0.8337, 0.001], ["Si", 0.001, 0.9992, 0.9999], ["Si", 0.1602, 0.3264, 0.9979], ["Si", 0.3348, 0.6672, 0.0013], ["Si", 0.3325, 0.1666, 0.0007], ["Si", 0.4976, 0.4964, 0.9991], ["Si", 0.666, 0.8394, 0.9986], ["Si", 0.4981, 0.9994, 0.0011], ["Si", 0.6657, 0.3313, 0.0004], ["Si", 0.8309, 0.6619, 0.0012], ["Si", 0.8284, 0.1646, 0.9986], ["C", 0.1672, 0.6662, 0.0142], ["C", 0.3335, 0.0007, 0.0145], ["C", 0.1653, 0.1651, 0.0141], ["C", 0.3302, 0.4964, 0.0126], ["C", 0.5006, 0.8343, 0.0147], ["C", 0.4999, 0.3331, 0.0142], ["C", 0.6645, 0.6682, 0.0122], ["C", 0.8348, 0.0006, 0.0132], ["C", 0.6643, 0.1651, 0.0143], ["C", 0.8321, 0.4974, 0.0146], ["C", 0.0011, 0.8314, 0.0133], ["C", 0.9971, 0.3323, 0.0123], ["Si", 0.1664, 0.6665, 0.056], ["Si", 0.3335, 0.0002, 0.0562], ["Si", 0.1661, 0.1665, 0.0557], ["Si", 0.3324, 0.4987, 0.0552], ["Si", 0.5008, 0.8338, 0.0561], ["Si", 0.5, 0.3334, 0.0558], ["Si", 0.6657, 0.6671, 0.0552], ["Si", 0.8336, 0.0003, 0.0553], ["Si", 0.6663, 0.1663, 0.0559], ["Si", 0.8331, 0.499, 0.056], ["Si", 0.0006, 0.833, 0.0557], ["Si", 0.9992, 0.3328, 0.055], ["C", 0.1667, 0.5, 0.0698], ["C", 0.3333, 0.8333, 0.0698], ["C", 0.1667, 1.0, 0.0698], ["C", 0.3333, 0.3333, 0.0698], ["C", 0.5, 0.6667, 0.0698], ["C", 0.5, 0.1667, 0.0698], ["C", 0.6667, 0.5, 0.0698], ["C", 0.8333, 0.8333, 0.0698], ["C", 0.6667, 1.0, 0.0698], ["C", 0.8333, 0.3333, 0.0698], ["C", 0.0, 0.6667, 0.0698], ["C", 0.0, 0.1667, 0.0698], ["Si", 0.1667, 0.5, 0.1118], ["Si", 0.3333, 0.8333, 0.1118], ["Si", 0.1667, 1.0, 0.1118], ["Si", 0.3333, 0.3333, 0.1118], ["Si", 0.5, 0.6667, 0.1118], ["Si", 0.5, 0.1667, 0.1118], ["Si", 0.6667, 0.5, 0.1118], ["Si", 0.8333, 0.8333, 0.1118], ["Si", 0.6667, 1.0, 0.1118], ["Si", 0.8333, 0.3333, 0.1118], ["Si", 0.0, 0.6667, 0.1118], ["Si", 0.0, 0.1667, 0.1118], ["C", 0.1667, 0.6667, 0.1258], ["C", 0.3333, 0.0, 0.1258], ["C", 0.1667, 0.1667, 0.1258], ["C", 0.3333, 0.5, 0.1258], ["C", 0.5, 0.8333, 0.1258], ["C", 0.5, 0.3333, 0.1258], ["C", 0.6667, 0.6667, 0.1258], ["C", 0.8333, 0.0, 0.1258], ["C", 0.6667, 0.1667, 0.1258], ["C", 0.8333, 0.5, 0.1258], ["C", 0.0, 0.8333, 0.1258], ["C", 0.0, 0.3333, 0.1258], ["Si", 0.1667, 0.6667, 0.1677], ["Si", 0.3333, 0.0, 0.1677], ["Si", 0.1667, 0.1667, 0.1677], ["Si", 0.3333, 0.5, 0.1677], ["Si", 0.5, 0.8333, 0.1677], ["Si", 0.5, 0.3333, 0.1677], ["Si", 0.6667, 0.6667, 0.1677], ["Si", 0.8333, 0.0, 0.1677], ["Si", 0.6667, 0.1667, 0.1677], ["Si", 0.8333, 0.5, 0.1677], ["Si", 0.0, 0.8333, 0.1677], ["Si", 0.0, 0.3333, 0.1677], ["C", 1.0, 0.5, 0.1816], ["C", 0.1667, 0.8333, 0.1816], ["C", 0.0, 0.0, 0.1816], ["C", 0.1667, 0.3333, 0.1816], ["C", 0.3333, 0.6667, 0.1816], ["C", 0.3333, 0.1667, 0.1816], ["C", 0.5, 0.5, 0.1816], ["C", 0.6667, 0.8333, 0.1816], ["C", 0.5, 1.0, 0.1816], ["C", 0.6667, 0.3333, 0.1816], ["C", 0.8333, 0.6667, 0.1816], ["C", 0.8333, 0.1667, 0.1816], ["Si", 1.0, 0.5, 0.2236], ["Si", 0.1667, 0.8333, 0.2236], ["Si", 0.0, 0.0, 0.2236], ["Si", 0.1667, 0.3333, 0.2236], ["Si", 0.3333, 0.6667, 0.2236], ["Si", 0.3333, 0.1667, 0.2236], ["Si", 0.5, 0.5, 0.2236], ["Si", 0.6667, 0.8333, 0.2236], ["Si", 0.5, 1.0, 0.2236], ["Si", 0.6667, 0.3333, 0.2236], ["Si", 0.8333, 0.6667, 0.2236], ["Si", 0.8333, 0.1667, 0.2236], ["C", 0.1667, 0.6667, 0.2376], ["C", 0.3333, 0.0, 0.2376], ["C", 0.1667, 0.1667, 0.2376], ["C", 0.3333, 0.5, 0.2376], ["C", 0.5, 0.8333, 0.2376], ["C", 0.5, 0.3333, 0.2376], ["C", 0.6667, 0.6667, 0.2376], ["C", 0.8333, 0.0, 0.2376], ["C", 0.6667, 0.1667, 0.2376], ["C", 0.8333, 0.5, 0.2376], ["C", 0.0, 0.8333, 0.2376], ["C", 0.0, 0.3333, 0.2376], ["H", 0.1667, 0.6667, 0.2614], ["H", 0.3333, 0.0, 0.2614], ["H", 0.1667, 0.1667, 0.2614], ["H", 0.3333, 0.5, 0.2614], ["H", 0.5, 0.8333, 0.2614], ["H", 0.5, 0.3333, 0.2614], ["H", 0.6667, 0.6667, 0.2614], ["H", 0.8333, 0.0, 0.2614], ["H", 0.6667, 0.1667, 0.2614], ["H", 0.8333, 0.5, 0.2614], ["H", 0.0, 0.8333, 0.2614], ["H", 0.0, 0.3333, 0.2614], ["O", 0.7646, 0.8185, 0.815], ["Al", 0.3301, 0.8606, 0.6681], ["O", 0.3606, 0.5726, 0.7996], ["Al", 0.3673, 0.009, 0.8419], ["O", 0.2781, 0.106, 0.8478], ["O", 0.6161, 0.5063, 0.7805], ["O", 0.82, 0.4815, 0.9135], ["O", 0.8558, 0.2294, 0.7345], ["O", 0.312, 0.9971, 0.6925], ["O", 0.9928, 0.764, 0.9213], ["O", 0.3042, 0.6619, 0.6456], ["O", 0.5059, 0.8921, 0.9157], ["O", 0.2153, 0.5448, 0.8548], ["O", 0.2378, 0.6909, 0.9133], ["Al", 0.6953, 0.7671, 0.7107], ["O", 0.4076, 0.8157, 0.6962], ["O", 0.787, 0.6535, 0.8597], ["Al", 0.163, 0.945, 0.7174], ["O", 0.5116, 0.5056, 0.6453], ["Al", 0.3987, 0.0502, 0.7663], ["O", 0.7805, 0.8634, 0.8874], ["O", 0.2131, 0.9063, 0.7535], ["O", 0.3319, 0.166, 0.9645], ["O", 0.6635, 0.8599, 0.962], ["O", 0.7888, 0.0903, 0.8538], ["Al", 0.1206, 0.187, 0.9301], ["Al", 0.8354, 0.5262, 0.8752], ["O", 0.1693, 0.678, 0.7964], ["O", 0.3446, 0.9806, 0.803], ["Al", 0.3339, 0.2519, 0.7264], ["O", 0.0108, 0.9923, 0.9631], ["O", 0.7999, 0.1488, 0.9632], ["Al", 0.7297, 0.1486, 0.7649], ["Ca", 0.393, 0.371, 0.7913], ["O", 0.3708, 0.6835, 0.7465], ["O", 0.8299, 0.6504, 0.9652], ["Al", 0.4212, 0.1489, 0.6701], ["O", 0.1614, 0.1817, 0.7959], ["O", 0.0143, 0.7946, 0.7], ["Al", 0.4885, 0.8607, 0.7302], ["O", 0.2983, 0.3216, 0.9175], ["O", 0.7867, 0.7184, 0.7362], ["O", 0.1844, 0.4783, 0.6984], ["O", 0.8692, 0.666, 0.6438], ["Ca", 0.9536, 0.1203, 0.6785], ["O", 0.8195, 0.0827, 0.7885], ["Al", 0.8252, 0.0053, 0.8222], ["Al", 0.8921, 0.0476, 0.8797], ["Al", 0.1035, 0.9233, 0.9423], ["O", 0.3135, 0.3926, 0.7405], ["O", 0.533, 0.0627, 0.8595], ["Al", 0.6303, 0.6874, 0.87], ["O", 0.1486, 0.3068, 0.9621], ["O", 0.3309, 0.1768, 0.6425], ["O", 0.8028, 0.8594, 0.6805], ["O", 0.8331, 0.1569, 0.6455], ["O", 0.2964, 0.8463, 0.8632], ["O", 0.529, 0.2919, 0.9128], ["Al", 0.953, 0.4232, 0.7331], ["Ca", 0.3404, 0.5389, 0.9292], ["Al", 0.2438, 0.595, 0.7756], ["O", 0.8678, 0.5787, 0.8075], ["Al", 0.1851, 0.6632, 0.8766], ["Al", 0.6868, 0.3072, 0.9273], ["O", 0.5133, 0.7691, 0.8566], ["Al", 0.157, 0.4977, 0.6619], ["Ca", 0.9915, 0.4769, 0.8243], ["O", 0.1951, 0.8467, 0.9628], ["O", 0.4905, 0.9858, 0.9638], ["O", 0.1523, 0.3445, 0.6449], ["O", 0.3418, 0.6831, 0.9653], ["O", 0.9379, 0.5009, 0.6986], ["Al", 0.3454, 0.8187, 0.9425], ["Al", 0.9363, 0.8246, 0.6671], ["O", 0.9857, 0.1703, 0.9062], ["Al", 0.9326, 0.6026, 0.9416], ["Al", 0.7113, 0.1859, 0.8709], ["Al", 0.3412, 0.5449, 0.7193], ["O", 0.9983, 0.4954, 0.6439], ["O", 0.4086, 0.2068, 0.7557], ["Al", 0.1648, 0.8329, 0.7911], ["O", 0.1501, 0.0423, 0.9132], ["O", 0.8699, 0.5188, 0.7492], ["Al", 0.5508, 0.4817, 0.6813], ["O", 0.4752, 0.0196, 0.6474], ["O", 0.0172, 0.6316, 0.8655], ["Ca", 0.7332, 0.7383, 0.9323], ["O", 0.0515, 0.8675, 0.8152], ["O", 0.0126, 0.9851, 0.6448], ["O", 0.451, 0.2974, 0.6942], ["O", 0.5177, 0.6021, 0.7031], ["Al", 0.841, 0.4903, 0.6655], ["O", 0.4916, 0.5232, 0.8454], ["O", 0.0017, 0.5192, 0.9635], ["Al", 0.8631, 0.6228, 0.7193], ["Al", 0.4312, 0.3166, 0.9414], ["Ca", 0.0498, 0.2106, 0.7579], ["Al", 0.476, 0.8874, 0.8774], ["Al", 0.748, 0.4593, 0.7801], ["O", 0.7035, 0.1652, 0.9106], ["Al", 0.1306, 0.0643, 0.8238], ["O", 0.9837, 0.0368, 0.8459], ["O", 0.1797, 0.8292, 0.6448], ["O", 0.0891, 0.4476, 0.7601], ["Ca", 0.6282, 0.7131, 0.7733], ["Ca", 0.4145, 0.334, 0.8767], ["O", 0.1517, 0.1059, 0.7193], ["Al", 0.6521, 0.0161, 0.9423], ["O", 0.7322, 0.5404, 0.6895], ["O", 0.6842, 0.3499, 0.6458], ["O", 0.535, 0.0167, 0.7534], ["O", 0.6605, 0.3284, 0.9643], ["Al", 0.3837, 0.6002, 0.8382], ["O", 0.7128, 0.2808, 0.7842], ["O", 0.7808, 0.3604, 0.858], ["O", 0.4906, 0.4808, 0.9625], ["Al", 0.8542, 0.7194, 0.8225], ["O", 0.5515, 0.5948, 0.9028], ["O", 0.6544, 0.8724, 0.7332], ["Ca", 0.0471, 0.8709, 0.878]]}, "definitions": "The barrier for holes is the channel's valence edge less the insulator's, and that for electrons is the insulator's conduction edge less the channel's. By our own rule, the glass's valence edge passes over one filled level for every 20 anions, which in oxides usually puts it 0.2 to 0.7 eV under the highest, and with nitrogen can put it further. Its conduction edge passes over up to as many empty levels that are spread over fewer than ten atoms.", "run_times": ["r²SCAN and HSE06 on the channel's crystal (8 atoms): 8 s on 16 vCPUs (Intel Xeon).", "melt, quench and vibrations of the glass with PET-MAD, 6 runs (120 atoms): 2,624 to 3,227 s each on 4 vCPUs (AMD EPYC).", "r²SCAN relaxation of the glass in the DFT code, 6 runs (120 atoms): 98 to 275 s each on 16 vCPUs (AMD EPYC).", "levels of the glass in the DFT code, once with HSE06 and twice with dielectric-dependent PBE0, 6 runs (120 atoms): 168 to 495 s each on 16 vCPUs (AMD EPYC, Intel Xeon).", "melt and quench of the insulator on the channel with PET-MAD, 10 runs (288 atoms): 1,172 to 2,865 s each on 16 vCPUs (AMD EPYC).", "r²SCAN relaxation of the stack in the DFT code, 10 runs (384 atoms): 182 to 597 s each on 16 vCPUs (Intel Xeon)."]}